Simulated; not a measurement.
{"formula": "Bi2CuO4", "space_group": "I4cm", "property": "lattice thermal conductivity", "of": {"temperature_K": 300}, "method": {"name": "the phonons' Boltzmann equation with three-phonon, four-phonon and isotope scattering but none by spins, and wave-like tunnelling between branches, on forces from r²SCAN", "program": "The DFT code, phono3py 4.13 and FourPhonon 1.3, with our own scripts for the force constants", "known_error": "In our test of r²SCAN near 300 K on 44 crystals that are bonded in three dimensions, it lay typically 13% above single crystals' measured values and 50% above polycrystals', and one in ten was off by a factor of 2. None of those was a metal or a magnet, or held hydrogen."}, "notes": ["The crystal is taken as perfectly ordered, and any mixing of its elements on one kind of site, as in a solid solution, would usually lower the conductivity, and greatly if their masses differ widely.", "The conductivity is a mean over directions, for the perfect lattice as it is at 0 K, whether or not that survives to this temperature.", "The force constants were fitted to the forces in 100 randomly displaced supercells, with Born charges found by perturbation theory with PBEsol+U, on the crystal as relaxed in that, with a U of 7 eV on Cu.", "The forces are those of the antiferromagnetic state that was calculated, at 0 K. Heat that the spins carry is left out, and so is their scattering of phonons. That scattering would lower the lattice's part, above all where the spins are disordered. In our test at 300 K, MnF₂, MnO and MnTe, and NiO and Fe₂O₃ with a U, came out at 0.7 to 1.4 times their measured conductivities, but Cr₂O₃ at 3.4 times.", "The strongest bonds set the cubic forces' share, which says little of a loosely held atom.", "The carriers' medians are weighted by the heat that each mode carries, and that of the free path needn't be the product of the other two. These medians follow whichever modes still carry the heat, so more scattering can raise them.", "Branches are counted from the lowest at each wavevector.", "The phonons' mesh has 450 wavevectors, and a listed mode's share of the heat is that of all its equivalent wavevectors together. The modes nearest Γ also stand for the longer waves that the mesh misses, so their shares, and those of the lowest frequencies, depend on the mesh.", "Tunnelling between branches is in the conductivity, and is left out of the shares of the heat and of the medians.", "The heat capacity and the diffusivity too are the vibrations' alone.", "Wavevectors q are in the reciprocal axes of the conventional cell.", "The vibrations are calculated without spin–orbit coupling, which can shift them with such heavy atoms.", "The remaining notes are on the crystal's structure and ground state.", "A real form can lie above another if it is made at high pressure or temperature. DFT can also misrank two forms, as r²SCAN puts rutile above anatase, and hcp Co above bcc.", "r²SCAN binds monovalent Cu in oxides too weakly against divalent Cu and the metal, by about 0.1 eV for each Cu atom in our test against measurement. So it makes Cu₂O unstable against CuO and Cu, though the real one is stable.", "r²SCAN can choose the wrong magnetic order, or give one to a crystal that really has none."], "caution": "The crystal's structure or ground state is in some doubt; see the notes after the results.", "values": {"conductivity_W_per_m_K": 5.6, "conductivity_by_axis_W_per_m_K": {"a": 5.3, "b": 5.3, "c": 6.4}, "isotopically_pure_conductivity_W_per_m_K": 5.7, "conductivity_in_100_nm_grains_W_per_m_K": 3.9, "conductivity_by_axis_within_one_100_nm_grain_W_per_m_K": {"a": 3.4, "b": 3.4, "c": 4.9}, "frequency_below_which_heat_is_carried_in_100_nm_grains_cm-1": {"50%": 47, "90%": 257}, "percent_of_heat_by_the_lowest_three_branches_in_100_nm_grains": 61, "lattice_thermal_diffusivity_mm2_per_s": 2.6, "isochoric_heat_capacity_MJ_per_m3_K": 2.19, "heat_carriers": {"median_free_path_nm": 44, "median_speed_km_per_s": 2.1, "median_lifetime_ps": 22, "percent_of_heat_capacity_that_carries_half_the_heat": 1.5}, "frequency_below_which_heat_is_carried_cm-1": {"50%": 40, "90%": 195}, "percent_of_heat_by_frequency_cm-1": {"0 to 50": 68, "50 to 100": 14, "100 to 150": 4, "150 to 200": 5, "200 to 250": 3, "250 to 300": 3, "over 300": 4}, "percent_of_heat_by_branch": {"1": 27, "2": 25, "3": 20, "4": 2, "5": 3, "6": 1, "7 to 42": 21}, "modes_that_carry_the_most_heat": [{"branch": 3, "at": "q = (1/5, 0, 1/9)", "equivalent_wavevectors": 8, "frequency_cm-1": 29, "speed_km_per_s": 3.2, "lifetime_ps": 41, "percent_of_heat": 4.4}, {"branch": 3, "at": "q = (1/5, 0, 0)", "equivalent_wavevectors": 4, "frequency_cm-1": 27, "speed_km_per_s": 3.4, "lifetime_ps": 58, "percent_of_heat": 4.2}, {"branch": 2, "at": "q = (2/5, 1/5, 1/9)", "equivalent_wavevectors": 16, "frequency_cm-1": 34, "speed_km_per_s": 2.6, "lifetime_ps": 30, "percent_of_heat": 3.2}, {"branch": 2, "at": "q = (1/5, 0, 1/9)", "equivalent_wavevectors": 8, "frequency_cm-1": 23, "speed_km_per_s": 2.5, "lifetime_ps": 46, "percent_of_heat": 2.9}, {"branch": 1, "at": "q = (1/5, 0, 1/9)", "equivalent_wavevectors": 8, "frequency_cm-1": 23, "speed_km_per_s": 2.7, "lifetime_ps": 36, "percent_of_heat": 2.8}, {"branch": 2, "at": "q = (1/5, 0, 0)", "equivalent_wavevectors": 4, "frequency_cm-1": 21, "speed_km_per_s": 2.7, "lifetime_ps": 61, "percent_of_heat": 2.7}, {"branch": 3, "at": "q = (1/5, 1/5, 1/9)", "equivalent_wavevectors": 8, "frequency_cm-1": 44, "speed_km_per_s": 3.3, "lifetime_ps": 27, "percent_of_heat": 2.6}, {"branch": 1, "at": "q = (2/5, 1/5, 1/9)", "equivalent_wavevectors": 16, "frequency_cm-1": 30, "speed_km_per_s": 2.3, "lifetime_ps": 29, "percent_of_heat": 2.3}], "heat_capacity_weighted_anharmonic_linewidth_percent_of_frequency": 2.4, "cubic_forces_at_classical_thermal_displacements_percent_of_harmonic": 17, "four_phonon_percent_of_heat_carrying_phonons_scattering": 7, "tunnelling_percent_of_conductivity": 6}, "structure": {"cell": {"a": 8.858, "c": 5.532}, "sites": [["Bi", "8c", 0.1696, 0.6696, 0], ["Cu", "4a", 0, 0, 0.2046], ["O", "16d", 0.1119, 0.1861, 0.1893]], "relaxed_in": "r²SCAN", "starting_structure": "a calculated one from the Alexandria database"}, "ground_state": {"method": "r²SCAN", "program": "dft", "energy_above_hull_meV_per_atom": 88, "magnetic_order": "antiferromagnetic"}, "notes_on_the_results": {"notes": ["The conductivity would be 8% higher without four-phonon scattering, and 3% lower in the relaxation-time approximation.", "Our own correction for the longest sound waves, which phono3py's mesh samples poorly, gives 11% of the conductivity.", "The grains' walls are taken to scatter every phonon. The conductivity in grains includes 0.35 W/(m K) of tunnelling, which was calculated again with the walls' scattering added to the modes' widths. The values by axis within one grain include tunnelling.", "Tunnelling isn't calculated again for the mean values without four-phonon scattering and with one isotope of each element, but is held at 0.34 W/(m K).", "By the fitted force constants, the lowest optical mode at Γ is 49 cm⁻¹, moving the atoms mostly perpendicular to c, with 94% of its kinetic energy on Bi; and the lowest mode of the waves that double the cell, at q = (1/2, 1/2, 0), is 31 cm⁻¹, moving the atoms mostly perpendicular to c, with 72% of its kinetic energy on Bi, 15% on Cu and 13% on O. Under 40 cm⁻¹ the fit can be off by tens of cm⁻¹, and can hide a weak instability. A mode can be low because its atoms are heavy, so these shares needn't show which atom is held most loosely.", "A separate calculation of its harmonic spectrum, by frozen waves, found no imaginary mode at its own wavevectors.", "The remaining notes are on the crystal's structure and ground state.", "The crystal lies 88 meV per atom above another structure of this formula, a measured one (COD 1006031) in space group P4/ncc.", "Without a U, the gap in r²SCAN of a compound with moments on an open d shell can be several times too narrow."]}, "run_times": {"this_property": ["Drawing of randomly displaced supercells: 2 s on 4 vCPUs (AMD EPYC).", "r²SCAN single point, 104 runs (spin-polarised): from 9 s (42 atoms, 9 k-points) to 79 s (70 atoms, 9 k-points) on 16 vCPUs, summing to 51 min.", "PBEsol+U single point, 5 runs (14 atoms, spin-polarised): from 7 s (32 k-points, light settings) to 27 s (180 k-points) on 4 vCPUs, summing to 63 s.", "PBEsol+U search for the lowest filling of the orbitals, 2 runs (14 atoms, 3×3×3 k-mesh, spin-polarised, light settings): 11 to 16 s each on 4 vCPUs (Intel Xeon).", "PBEsol+U relaxation (14 atoms, 45 k-points, spin-polarised, 6 steps): 18 s on 4 vCPUs (Intel Xeon).", "PBEsol+U single point with band energies, 3 runs (14 atoms, 180 k-points, spin-polarised): from 15 s (bands at 34 k-points) to 16 s (bands at 55 k-points) on 16 vCPUs (AMD EPYC), summing to 47 s.", "PBEsol+U single point with band energies, 2 runs (14 atoms, 180 k-points, spin-polarised): 32 s (bands at 17 k-points) and 41 s (bands at 23 k-points) on 4 vCPUs (Intel Xeon).", "PBEsol+U DFPT permittivity and Born charges with their ground state (14 atoms, 81 k-points, further k-points of its own for the field's response, spin-polarised): 60 s on 16 vCPUs (AMD EPYC).", "phono3py and FourPhonon, phonon Boltzmann transport with three-phonon scattering and randomly sampled four-phonon processes, after a fit of force constants to given forces (14 atoms, 450 three-phonon q-points): 3.1 min on 16 vCPUs (AMD EPYC).", "Together these used 15 vCPU-hours."]}}